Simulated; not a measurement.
{"step": "SiH3N(CH3)2* → SiH2N(CH3)2* + H*", "covered_by": "Me-amd*, 4 in the cell, or 2.7 a nm²", "abbreviations": {"Me-amd": "N,N'-dimethylacetamidinate, C4H9N2"}, "face": "CoSi₂(111)", "about": "Part of a network of reactions for the thermal atomic layer deposition of CoSi2 on itself. The slab was cut from the crystal at rev-vdW-DF2's lattice (a = 5.349 Å), and is 10.7 Å thick, with its lowest 50% of atoms held and Si outermost. In rev-vdW-DF2 it had the lowest surface energy of 18 endings of 9 low-index faces that aren't polar, each in its smallest cell, at chemical potentials midway between those of the film's equilibria with its two neighbouring solids. In rev-vdW-DF2's tests of this slab with Cl, CO and an adatom, a finer k-mesh than the energies' moved an energy of adsorption by up to 0.02 eV (1.6%), a wider cell (where the site was the same) by 0.01 eV (1.2%), and more held layers by 0.09 eV (7.5%), where the percentages are of those energies' mean size.", "method": "Plane-wave PAW DFT in our DFT code. rev-vdW-DF2 made the structures and vibrations, from starts that learned potentials proposed, and r²SCAN+rVV10, optB88-vdW and RPBE are single points on those structures. optB88-vdW is close kin to rev-vdW-DF2, so their agreement shows little. RPBE has no dispersion, so it binds large fragments too weakly, to the slab and to each other. A star marks what is adsorbed. Energies are electronic, with no zero-point energy unless they say so. PET-MAD ran with D3 dispersion. The slab is Co48Si96, with its lowest 72 atoms held, in a cell of 1.49 nm² by 30 Å, with a dipole correction. Its k-mesh is 2×2 shifted for structures and 3×3 shifted for energies, which are extrapolated from a Gaussian smearing of 0.2 eV. Each energy had a search for lower electronic states. rev-vdW-DF2's also tested for a magnet, and the other methods have spin only where it found one. In a bond or a structure the slab's atoms are marked (s) and the layer's (l), and z is from the slab's highest atom under the layer alone. Atoms count as bonded within 1.22 times the sum of their covalent radii plus 0.1 Å, and hollows of different stacking aren't told apart. Wavenumbers are with the slab held still, so by the reduced mass the stretch of a bond to one of its atoms is too low, by up to about half where that atom is much the lighter. The layer is held still too, so the stretch of a heavy atom's bond to one of its light atoms can be several times too low. The layer's copies are spectators, and whatever the equation names is added to them. Every structure has that same count, which stay whole on the slab but are arranged anew, and its energy is taken against the layer alone, as its own search arranged it, which needn't be the lowest way. What is added can squeeze the spectators into the rest of a small cell, which can cost more than on a wide face at this coverage. Only a metal atom that is added, bare or in a complex, may bond to spectators, and not if one of its ligands is their like. Any other bond to one counts as another species, and so as another step. Whether such a layer would form, or last at a process's temperature, isn't tested here. Each reactant and product is at its lowest found, in a cell of its own with the whole layer. But SiH3N(CH3)2* was sought by landing the free molecule, so a lower form may lie behind a barrier. A path may pass through such a form, and the values still count from the given one.", "the_layer_alone_in_rev-vdW-DF2": {"copies_by_their_bonds": {"N to 1 Co; N to 1 Si": 3, "N to 1 Co and 1 Si; N to 1 Si": 1}}, "search": "The learned potential PET-MAD began 18 scans and 40 guesses with the bonds half made, tried tops in 128 further arrangements of the spectators, and refined the lowest. DFT tried 2 of its lowest paths, and a lower one may exist. Moves between sites, of the spectators too, are taken to be faster than the step.", "known_errors": ["Against 15 barriers of small molecules on Ru, Rh, Ir and NiAl, derived from measurements (three are those of functionals that match molecular beams, one of them RPBE), the mean absolute error was 0.41 eV (46% of the mean size) in rev-vdW-DF2, 0.50 (55%) in r²SCAN+rVV10, 0.35 (39%) in optB88-vdW and 0.16 (18%) in RPBE. On average rev-vdW-DF2 put the 7 from the gas 0.56 eV (77%) too low, the 5 splittings on the surface 0.29 eV (31%) too low and the 3 recombinations 0.28 eV (22%) too high. In rev-vdW-DF2, 29 differences between them of over 0.2 eV (0.87 on average) were 58% off, and 86% had the right sign. So rev-vdW-DF2 missed our pass mark (0.2 eV and 25%, with differences under 50% off and 85% right in sign). RPBE met it. Trends between faces are barely tested. No measured case had a halogen, a precursor or a large ligand, or was on Mo or a silicide.", "That check is of clean faces. Among spectators only two values were checked, water's binding among O on Ru and CO's barrier to burning among O on Rh (with 0.44 of a layer, against the measured 0.5), and the mean absolute error was 0.18 eV (20% of the mean size) in rev-vdW-DF2, 0.33 (37%) in r²SCAN+rVV10, 0.18 (21%) in optB88-vdW and 0.27 (30%) in RPBE. These are too few for a pass.", "A lower arrangement may exist. A fragment that is no step's reactant has seldom had such a start.", "Of 161 random states and tops on covered faces, a search twice as long from another seed found one lower by over 0.1 eV for 29 (18%), by 1.12 eV at most, and only a higher one for 25. It found one for 1 of the 2 that had none.", "In 14 random cases with no spin in the narrower cells, VASP's r²SCAN+rVV10 gave the saddles' heights over their two ends within 0.008 eV of this program's on average (1.0% of their mean size), and 0.04 eV at worst."], "outcome": "The top is a saddle that was converged on DFT's forces, with a negative curvature along its mode. DFT relaxations from its two sides gave the structures before and after it. Those could stop at 0.05 eV/Å, so either may be a shelf and no true minimum.", "top_above_the_reactants_eV": {"covered": {"rev-vdW-DF2": 0.68, "r²SCAN+rVV10": 0.62, "optB88-vdW": 0.79, "RPBE": 1.32, "range": "0.70 eV, 82% of their mean size (0.17 eV without RPBE)"}, "clean": {"rev-vdW-DF2": 0.42, "r²SCAN+rVV10": 0.33, "optB88-vdW": 0.49, "RPBE": 0.5}}, "top_above_the_free_molecule_eV": {"covered": {"rev-vdW-DF2": 0.26, "r²SCAN+rVV10": 0.15, "optB88-vdW": 0.21, "RPBE": 1.74, "range": "1.59 eV, 269% of their mean size (0.11 eV without RPBE)", "signs": "agree"}, "clean": {"rev-vdW-DF2": -0.58, "r²SCAN+rVV10": -0.82, "optB88-vdW": -0.54, "RPBE": 0.57}}, "rise_of_the_top_from_the_clean_face_eV": {"rev-vdW-DF2": 0.84, "r²SCAN+rVV10": 0.97, "optB88-vdW": 0.75, "RPBE": 1.17, "range": "0.42 eV, 45% of their mean size (0.22 eV without RPBE)", "signs": "agree"}, "rates": {"about": "By transition-state theory, at kT/h over the highest in free energy of the top and the two sides, with no tunnelling, diffusion or count of equivalent paths. Where two fragments meet, a constant is per site, and is to be multiplied by both coverages. The adsorbate's atoms vibrate harmonically on a rigid slab, with imaginary modes and those under 50 cm⁻¹ raised to that, which understates the entropy of what is loosely bound. They leave out the layer's own vibrations and the entropy of its arrangements. The products apart have no energy here, so no rise to them is counted.", "°C": [200, 300, 400], "forward": {"rev-vdW-DF2_zero_point_change_to_the_top_eV": -0.07, "rev-vdW-DF2_prefactor_over_the_top_at_300_°C_per_s": "2.4e+11", "log10_rate_constant_per_s": {"rev-vdW-DF2": [4.9, 6.1, 6.9], "r²SCAN+rVV10": [5.6, 6.6, 7.3], "optB88-vdW": [3.7, 5.0, 6.0], "RPBE": [-1.9, 0.4, 2.1], "range": [7.5, 6.2, 5.2], "range_without_RPBE": [1.9, 1.6, 1.3]}}, "from_the_gas": {"about": "Of an ideal gas that is trapped at every collision, and then either leaves or takes this step, on 15 sites a nm². It assumes a free way to where the path begins, which may be a ready hole in the layer, so the real chance may be orders of magnitude lower.", "collisions_per_site_and_s_at_10_Pa": [9300.0, 8500.0, 7800.0], "log10_chance_per_collision_if_the_way_in_is_free": {"rev-vdW-DF2": [-8.1, -7.5, -7.1], "r²SCAN+rVV10": [-6.9, -6.6, -6.3], "optB88-vdW": [-7.5, -7.1, -6.7], "RPBE": [-23.8, -20.5, -18.2], "range": [16.9, 13.9, 11.9], "range_without_RPBE": [1.2, 0.9, 0.8]}}}, "in_rev-vdW-DF2": {"apart": {"SiH3N(CH3)2*": "it lies clear of the slab", "H*": "H to 1 Co and 1 Si"}, "along_the_path": {"before": {"eV_against_the_top_on_the_structures_mesh": -0.72, "parting_Si10–H12_Å": 1.49, "bonded": "it lies clear of the slab"}, "top": {"eV_against_the_top_on_the_structures_mesh": 0.0, "parting_Si10–H12_Å": 1.7, "bonded": "Si to 1 Si; H to 1 Si"}, "after": {"eV_against_the_top_on_the_structures_mesh": -0.63, "parting_Si10–H12_Å": 2.62, "bonded": "Si to 1 Co and 1 Si; H to 1 Si"}}, "at_the_top": {"bonds_to_the_slab_Å": {"Si10–Si(s)": [2.87], "H12–Si(s)": [1.71]}, "own_bonds_Å": {"C1–N5": 1.44, "N5–C6": 1.44, "N5–Si10": 1.79, "Si10–H11": 1.49, "Si10–H12": 1.7, "Si10–H13": 1.5}, "bader_charge_e": -0.35, "bader_charges_e": {"C1": 0.36, "N5": -1.37, "C6": 0.36, "Si10": 2.37}, "work_function_eV": {"the_layer_alone": 2.35, "with_it": 2.45}, "wavenumbers_cm-1": "159i 65 94 103 133 152 182 268 282 330 337 385 494 573 693 791 892 960 1033 1052 1079 1121 1192 1242 1283 1384 1408 1417 1424 1447 1467 2084 2160 2819 2829 2846 2854 2994 3010", "to_the_nearest_spectators_Å": ["H2–H(l) 2.18", "H2–H(l) 2.22", "H13–C(l) 2.57"], "structure_Å": "C1 0.00 0.00 4.47; H2 -0.34 -0.75 3.74; H3 0.40 -0.54 5.36; H4 -0.89 0.57 4.82; N5 1.00 0.84 3.88; C6 1.50 1.85 4.78; H7 0.69 2.49 5.19; H8 2.02 1.40 5.65; H9 2.21 2.51 4.26; Si10 1.41 0.76 2.14; H11 1.35 -0.72 1.94; H12 -0.21 1.04 1.68; H13 2.73 1.44 2.33; Si(s) -0.45 1.20 0.00; H(l) -1.26 -2.71 3.48; H(l) -2.35 0.04 3.23; C(l) 5.17 2.24 2.39"}}, "notes": ["SiH3N(CH3)2* is bound differently on the clean face (N to 1 Si), so the two faces' values are of unlike states.", "Some of the clean face's values are from a cell of another width.", "On the clean face, the saddle's mode hardly changes the reacting Si–H distance, so it's mainly another motion, such as a turn, a slide or an approach to the slab.", "In RPBE the reactant lies above the free molecule at this structure, so barriers and rates from that state mean little there."], "doubts": ["Some of these results are doubtful; see the notes after them."], "notes_on_the_results": {"doubts": ["In rev-vdW-DF2 1 of 4 starts of SiH3N(CH3)2* didn't stay as they were. The lowest of those became SiH2N(CH3)2* + H*, 0.61 eV above the given state, which may be short-lived."]}, "run_times": ["a search for a fragment's layers with the learned potential PET-MAD (249 atoms): 7,604 s on 16 vCPUs (AMD EPYC).", "anneals by molecular dynamics, and relaxations with a learned potential, and not DFT (204 atoms): 134 s on one shared H100.", "relaxations with a learned potential, and not DFT (204 atoms): 2 s on one shared H100.", "rev-vdW-DF2 relaxation of a slab in our DFT code, 4 runs (204 atoms): 276 to 642 s each on 16 vCPUs (AMD EPYC).", "rev-vdW-DF2 single point on a slab in our DFT code, with a search for lower electronic states, 2 runs (204 to 217 atoms): 492 to 732 s each on 32 vCPUs (Intel Xeon).", "a search for a fragment's poses with the learned potential PET-MAD (157 atoms): 1,300 s on 16 vCPUs (Intel Xeon).", "a search for a step's saddles with the learned potential PET-MAD, 2 runs (157 to 217 atoms): 2,338 to 6,569 s each on 16 vCPUs (AMD EPYC).", "a search for a fragment's poses among spectators with the learned potential PET-MAD (217 atoms): 3,018 s on 16 vCPUs (AMD EPYC).", "rev-vdW-DF2 search for a saddle and its ends in our DFT code, with the learned potential PET-MAD choosing the steps (217 atoms): 3,072 s on 16 vCPUs (Intel Xeon).", "r²SCAN+rVV10 single point on a slab in our DFT code, with a search for lower electronic states, 2 runs (204 to 217 atoms): 183 to 687 s each on 32 vCPUs (AMD EPYC, Intel Xeon).", "optB88-vdW single point on a slab in our DFT code, with a search for lower electronic states, 2 runs (204 to 217 atoms): 76 to 149 s each on 32 vCPUs (AMD EPYC, Intel Xeon).", "RPBE single point on a slab in our DFT code, with a search for lower electronic states, 2 runs (204 to 217 atoms): 43 to 142 s each on 32 vCPUs (AMD EPYC, Intel Xeon).", "rev-vdW-DF2 single point on a slab in our DFT code, with a search for lower electronic states (204 atoms): 116 s on 16 vCPUs (Intel Xeon).", "rev-vdW-DF2 force constants of an adsorbate by finite differences in our DFT code, 3 runs (217 atoms): 618 to 934 s each on 16 vCPUs (AMD EPYC)."]}